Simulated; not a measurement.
{"series": "Exchange of hydroxide, oxide or water for H₄SiO₄, to give Nb(V) with n × silicate, at a net charge of 0", "what_changes": "the number of ligands, n", "about": "These values are gathered from the members' own records, and the series may have further members that aren't given here. A pair of members is compared in the methods that have both. The methods disagree on it if two put it in opposite orders, each by more than any stated margin, and it's otherwise too close to tell if one is within that margin. Signs are counted likewise. A percentage is null where the mean size is within the margin. Agreement between methods doesn't show that they're right.", "quantities": [{"quantity": "log₁₀ K of exchange, with 12 outer waters", "methods_and_checks": ["Single points in def2-TZVPD and SMD water, with any CCSD(T) in a local approximation (DLPNO) and near its basis limit, on B3LYP-D4's structures and vibrations of the lowest forms that a learned potential proposed, at 25 °C. Any CCSD(T) has ωB97M-V's outer waters. All methods share their arrangements, which scatter by about 6 kJ/mol a solute, so small differences between members may be chance. We found too few measured constants of this sort to check it. As a rough guide, this is the check of our binding constants. Against 553 binding constants that were measured, or follow from measured constants, ωB97M-V's values with 12 outer waters were 2.5 powers of ten off on average (50% of their mean size), with a mean error of +1.8.", {"for": ["n = 1"], "about": "The local approximation can err more for a metal's oxo ions than for other species. On seven such reactions it was within 0.04 eV of canonical CCSD(T) for four, and off by 1.0, 2.2 and 2.3 powers of ten for the rest, the last being for HMnO₄'s pKa with no outer waters, which it puts at −2.0 against the canonical −4.3 (about 50% off)."}], "members": [{"member": "n = 1", "note": "[NbO(OH)₃(H₂O)₂] + H₄SiO₄ ⇌ [NbO(H₃SiO₄)(OH)₂(H₂O)₂] + H₂O.", "ωB97M-V": 2.7, "PBE0-D3(BJ)": 2.8, "r²SCAN-D4": 1.3, "CCSD(T)": 2.9}, {"member": "n = 2", "note": "[NbO(H₃SiO₄)(OH)₂(H₂O)₂] + H₄SiO₄ ⇌ [NbO(H₃SiO₄)₂(OH)(H₂O)₂] + H₂O.", "ωB97M-V": 3.4, "PBE0-D3(BJ)": 3.4, "r²SCAN-D4": 2.3}], "agreement": {"margin": 0.5, "all methods": {"on_each_member's_sign": {"agree": 2, "disagree": 0}, "on_each_pair's_order": {"agree": 1, "disagree": 0}}, "PBE0-D3(BJ) against ωB97M-V": {"on_each_member's_sign": {"agree": 2, "disagree": 0}, "on_each_pair's_order": {"agree": 1, "disagree": 0}, "mean_difference": 0.05, "mean_absolute_difference_as_percent_of_the_mean_size": 1.6, "mean_absolute_difference_in_changes_between_members_as_percent_of_their_mean_size": 14.3}, "r²SCAN-D4 against ωB97M-V": {"on_each_member's_sign": {"agree": 2, "disagree": 0}, "on_each_pair's_order": {"agree": 1, "disagree": 0}, "mean_difference": -1.25, "mean_absolute_difference_as_percent_of_the_mean_size": 41.0, "mean_absolute_difference_in_changes_between_members_as_percent_of_their_mean_size": 42.9}}}, {"quantity": "log₁₀ K of exchange, with no outer waters", "methods_and_checks": ["Single points in def2-TZVPD and SMD water, with any CCSD(T) in a local approximation (DLPNO) and near its basis limit, on B3LYP-D4's structures and vibrations of the lowest forms that a learned potential proposed, at 25 °C. Each species' form was chosen by ωB97M-V, allowing for outer waters, and so needn't be its lowest without them, or in another method. We found too few measured constants of this sort to check it. As a rough guide, this is the check of our binding constants. Against 553 binding constants that were measured, or follow from measured constants, ωB97M-V's values with no outer waters were 9.3 powers of ten off on average (185% of their mean size), with a mean error of +9.3.", {"for": ["n = 1"], "about": "The local approximation can err more for a metal's oxo ions than for other species. On seven such reactions it was within 0.04 eV of canonical CCSD(T) for four, and off by 1.0, 2.2 and 2.3 powers of ten for the rest, the last being for HMnO₄'s pKa with no outer waters, which it puts at −2.0 against the canonical −4.3 (about 50% off)."}], "members": [{"member": "n = 1", "note": "[NbO(OH)₃(H₂O)₂] + H₄SiO₄ ⇌ [NbO(H₃SiO₄)(OH)₂(H₂O)₂] + H₂O.", "ωB97M-V": 2.9, "PBE0-D3(BJ)": 3.2, "r²SCAN-D4": 2.8, "LC-ωPBE-D3(BJ)": 3.3, "CCSD(T)": 3.0}, {"member": "n = 2", "note": "[NbO(H₃SiO₄)(OH)₂(H₂O)₂] + H₄SiO₄ ⇌ [NbO(H₃SiO₄)₂(OH)(H₂O)₂] + H₂O.", "ωB97M-V": 1.9, "PBE0-D3(BJ)": 2.1, "r²SCAN-D4": 1.7, "LC-ωPBE-D3(BJ)": 2.5}], "agreement": {"margin": 0.5, "all methods": {"on_each_member's_sign": {"agree": 2, "disagree": 0}, "on_each_pair's_order": {"agree": 1, "disagree": 0}}, "PBE0-D3(BJ) against ωB97M-V": {"on_each_member's_sign": {"agree": 2, "disagree": 0}, "on_each_pair's_order": {"agree": 1, "disagree": 0}, "mean_difference": 0.25, "mean_absolute_difference_as_percent_of_the_mean_size": 10.4, "mean_absolute_difference_in_changes_between_members_as_percent_of_their_mean_size": 10.0}, "r²SCAN-D4 against ωB97M-V": {"on_each_member's_sign": {"agree": 2, "disagree": 0}, "on_each_pair's_order": {"agree": 1, "disagree": 0}, "mean_difference": -0.15, "mean_absolute_difference_as_percent_of_the_mean_size": 6.3, "mean_absolute_difference_in_changes_between_members_as_percent_of_their_mean_size": 10.0}, "LC-ωPBE-D3(BJ) against ωB97M-V": {"on_each_member's_sign": {"agree": 2, "disagree": 0}, "on_each_pair's_order": {"agree": 1, "disagree": 0}, "mean_difference": 0.5, "mean_absolute_difference_as_percent_of_the_mean_size": 20.8, "mean_absolute_difference_in_changes_between_members_as_percent_of_their_mean_size": 20.0}}}, {"quantity": "the product's shortest bond from the centre to that ligand, in Å", "methods_and_checks": ["B3LYP-D4 in C-PCM water, with no outer waters. Each species' form was chosen by ωB97M-V, allowing for outer waters, and so needn't be its lowest without them, or in another method."], "members": [{"member": "n = 1", "note": "In [NbO(H₃SiO₄)(OH)₂(H₂O)₂].", "B3LYP-D4": 2.007}, {"member": "n = 2", "note": "In [NbO(H₃SiO₄)₂(OH)(H₂O)₂].", "B3LYP-D4": 1.949}]}]}